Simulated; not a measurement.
{"formula": "Cu2ZnGeS4", "space_group": "I-4", "property": "relaxed structure and ground state", "method": {"name": "PBEsol", "program": "VASP 6.6.1", "in_general": "The crystal is relaxed with density functional theory in VASP, a plane-wave PAW code, using PBEsol, a GGA functional, with spin. DFT starts from a learned potential's guess (PET-MAD or PET-OMat) where that lies near the starting structure, and from the starting structure too where the guess goes far. A few collinear magnetic orders are tried wherever a moment survives, and the relaxation keeps the starting symmetry unless such an order lowers it. All this is at 0 K, for perfectly ordered crystals, without zero-point energy, spin–orbit coupling, a Hubbard U or long-range dispersion forces. VASP gives the energies, forces and stresses, and our own optimiser moves the atoms and the cell, with the stress corrected for the finite cutoff."}, "values": {"volume_Å3_per_atom": 18.19, "density_g_per_cm3": 4.49, "formation_energy_eV_per_atom": -0.484, "band_gap_eV": 0.63, "least_direct_gap_eV": 0.63, "magnetic_order": "none"}, "structure": {"cell": {"a": 5.268, "c": 10.485}, "sites": [["Cu", "2a", 0, 0, 0], ["Cu", "2c", 0, 0.5, 0.25], ["Zn", "2b", 0, 0, 0.5], ["Ge", "2d", 0, 0.5, 0.75], ["S", "8g", 0.2442, 0.2464, 0.8736]], "relaxed_in": "PBEsol", "starting_structure": "a calculated one from the Materials Cloud three-dimensional crystals database, as copied in the data set Massive Atomic Diversity", "before_relaxation": {"space_group": "I-4", "cell": {"a": 5.267, "c": 10.484}, "sites": [["Cu", "2a", 0, 0, 0], ["Cu", "2c", 0, 0.5, 0.25], ["Zn", "2b", 0, 0, 0.5], ["Ge", "2d", 0, 0.5, 0.75], ["S", "8g", 0.2442, 0.2461, 0.8736]]}}, "notes_on_the_results": {"notes": ["Relaxed Cu₂ZnGeS₄: space group I-4, 8 atoms in the primitive cell, 18.19 Å³ per atom, 4.49 g/cm³", "Neighbours: Cu1 has 4 S at 2.26 Å [CuS₄ tetrahedron]. Cu2 has 4 S at 2.28 Å [CuS₄ tetrahedron]. Zn has 4 S at 2.31 Å [ZnS₄ tetrahedron]. Ge has 4 S at 2.26 Å [GeS₄ tetrahedron]. S has 2 Cu at 2.26 and 2.28 Å, 1 Ge at 2.26 Å and 1 Zn at 2.31 Å. The shortest Cu–Cu distance is 3.72 Å, Cu–Zn 3.72 Å, Cu–Ge 3.72 Å and Zn–Ge 3.72 Å.", "Formation energy: −0.484 eV per atom, from fcc Cu (space group Fm-3m), hcp Zn (space group P6_3/mmc), Ge (space group Fd-3m) and orthorhombic S₈ (space group Fddd).", "Magnetism: no moments survive from a start with parallel spins.", "Band gap (PBEsol): 0.63 eV, direct, at Γ."]}, "run_times": {"this_calculation": ["VASP, PBEsol single point, 2 runs (8 atoms): 16 s (32 k-points, spin-polarised, light settings) and 18 s (128 k-points) on 16 vCPUs (Intel Xeon).", "The learned potential PET-OMat, finite-difference Hessian to precondition DFT's relaxation (8 atoms): 12 s on 4 vCPUs (Intel Xeon).", "VASP, PBEsol relaxation (8 atoms, 75 k-points, 3 steps): 67 s on 16 vCPUs (AMD EPYC).", "VASP, PBEsol single point with band energies (8 atoms, 128 k-points, bands at 129 k-points): 63 s on 16 vCPUs (AMD EPYC).", "Together these used 45 vCPU-minutes."]}}